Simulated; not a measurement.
{"formula": "Sm5V2O12", "space_group": "C2/m", "property": "band gap", "method": {"name": "HSE06, without phonons or spin–orbit coupling", "program": "our DFT code", "known_error": "In our tests on seven magnetic oxides of Ti or V, HSE06's gap was 0.9 to 2.2 eV wider than the measured one."}, "notes": ["Whether the gap is direct is judged in the zone of the magnetic cell, which is twice as large as the crystal's primitive cell and folds its bands.", "Real 4f levels can lie within the gap, and absorb light below it.", "HSE06 can hold up moments and open a false gap in a compound that is really a metal, as many with one d electron or a mixed valence are.", "The remaining notes are on the crystal's structure and ground state.", "Sm is calculated as trivalent, with its 4f electrons held in the core, so their moment and levels are left out. Its PAW file is pslibrary's, regenerated with an added f projector that was set by agreement with VASP.", "Sm's empty 4f level may really lie below the conduction band, and narrow the gap.", "r²SCAN+U can choose the wrong magnetic order, or give one to a crystal that really has none.", "A U can give moments to a compound with one d electron that really has none, as it does the metal SrVO₃, and VO₂, whose ions really pair."], "caution": "The crystal's structure or ground state is in some doubt; see the notes after the results.", "values": {"band_gap_eV": 1.58, "gap_type": "indirect", "least_direct_gap_eV": 1.73, "sizes_of_the_largest_moments_within_atomic_spheres_μB": {"V": 0.43}}, "structure": {"cell": {"a": 12.394, "b": 5.831, "c": 7.465, "beta": 107.45}, "sites": [["Sm", "2a", 0, 0, 0], ["Sm", "4i", 0.3087, 0, 0.1436], ["Sm", "4i", 0.3102, 0, 0.6673], ["V", "4h", 0, 0.2311, 0.5], ["O", "4i", 0.0012, 0, 0.6798], ["O", "4i", 0.4997, 0, 0.6707], ["O", "8j", 0.1546, 0.2505, 0.0786], ["O", "8j", 0.1551, 0.2552, 0.5759]], "relaxed_in": "r²SCAN+U (U = 1 eV on V)", "starting_structure": "a calculated one from the Alexandria database"}, "ground_state": {"method": "r²SCAN+U", "program": "our DFT code", "energy_above_hull_meV_per_atom": 20, "band_gap_eV": 0.8, "magnetic_order_without_4f_moments": "antiferromagnetic", "kind_of_order_is_decided_in_this_method": false}, "notes_on_the_results": {"notes": ["The remaining notes are on the crystal's structure and ground state.", "The magnetic order is undecided, since the lowest states are too close to rank with confidence.", "The gap depends on the order: in r²SCAN+U and on the same k-points, another state, with a net moment of 1.0 μB per formula unit, has a gap that is 0.13 eV narrower."]}, "run_times": {"this_property": ["Our DFT code, HSE06 single point with band energies (38 atoms, 15 k-points, bands at 6 k-points, spin-polarised): 17 min on 16 vCPUs (Intel Xeon)."]}}